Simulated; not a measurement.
{"formula": "BaBi2SnS6", "space_group": "R3", "property": "large polarons", "method": {"name": "r²SCAN+rVV10, by Fröhlich's model and Feynman's solution of it, from the band masses, the Born charges and the vibrations at Γ, with the response to a field in r²SCAN", "program": "dft", "known_error": "In our tests on six simple semiconductors and halides, the electrons' coupling lay within 20% of the value that follows from measurements in five (listed by Devreese, arXiv:cond-mat/0004497) and was half of it in CuCl (whose measured phonon we took from memory), and holes, edges of d or f bands and compounds of Pb, Bi or Po weren't tested."}, "notes": ["Spin–orbit coupling is left out. Where an edge is made of the levels of Bi or Sn, other than s levels, it can change that carrier's mass severalfold, and the other values change with the mass.", "Masses are in electron masses, at the polar phonons' energy from each band edge, and α is the Fröhlich coupling. The model leaves out short-range forces, which can trap a carrier whatever its α.", "Here k is in the reciprocal vectors of the cell that is given.", "The remaining notes are on the crystal's structure and ground state.", "Without spin–orbit coupling, the gap in r²SCAN+rVV10 of a compound of Pb, Bi or Po can be far wider than the real one, as it is in PbTe and Bi₂Te₃.", "With spin–orbit coupling a gap in r²SCAN+rVV10 is usually too narrow, so it needn't be nearer the real one than the gap without."], "caution": "Some of these results are doubtful; see the notes after them.", "structure": {"cell": {"a": 7.082, "c": 18.831}, "sites": [["Ba", "3a", 0, 0, 0], ["Bi", "3a", 0, 0, 0.2113], ["Bi", "3a", 0, 0, 0.7272], ["Sn", "3a", 0, 0, 0.5274], ["S", "9b", 0.0311, 0.3449, 0.1231], ["S", "9b", 0.0894, 0.7219, 0.2843]], "relaxed_in": "r²SCAN+rVV10", "starting_structure": "a calculated one from the Alexandria database"}, "values": {"electron_frohlich_coupling": 1.8, "electron_polaron_binding_meV": 54, "electron_polaron_mass_m_e": 1.4, "hole_frohlich_coupling": 1.25, "hole_polaron_binding_meV": 37, "hole_polaron_mass_m_e": 0.61, "mean_longitudinal_polar_phonon_meV": 29}, "ground_state": {"method": "r²SCAN+rVV10", "program": "dft", "energy_above_hull_meV_per_atom": 112, "magnetic_order": "none"}, "notes_on_the_results": {"notes": ["ε∞ is 9.43 and ε₀ is 39.4, and 1/ε∞ − 1/ε₀, as a mean over directions, is 0.0806. The longitudinal polar modes that screen most lie between 14 and 37 meV.", "Electrons, at a point near k = (0.16, 0.42, 1): the conductivity mass is 0.94, and α uses ⟨√m⟩² = 1.0. Summed over the polar modes, α is 1.80, and with a mean phonon of 29 meV the length √(ħ/2mω) is 11.3 Å. The polaron is bound by 53.7 meV, and its mass is 1.4. By direction and band, the masses run from about 0.65 to 2.4 or more, so one mass stands for them only roughly.", "Holes, at Γ: the conductivity mass is 0.48, and α uses ⟨√m⟩² = 0.49. Summed over the polar modes, α is 1.25, and with a mean phonon of 29 meV the length √(ħ/2mω) is 16.4 Å. The polaron is bound by 36.9 meV, and its mass is 0.61.", "The stiffness against its softest strain is too small, or too uncertain, to tell whether the structure is mechanically stable.", "With so narrow a calculated gap, ε∞ and a light band's mass can be far off, and the polarons' values with them."]}, "run_times": {"this_property": ["r²SCAN+rVV10 finite-difference Γ-point phonons with their ground state (10 atoms, 4×4×4 k-mesh): 99 s on 16 vCPUs (Intel Xeon).", "r²SCAN DFPT permittivity and Born charges with their ground state (10 atoms, 4×4×4 k-mesh, further k-points of its own for the field's response): 53 s on 16 vCPUs (Intel Xeon).", "r²SCAN+rVV10 single point with band energies, 2 runs (10 atoms, 50 k-points): 11 s (bands at 77 k-points) and 48 s (bands at 393 k-points) on 16 vCPUs (Intel Xeon).", "r²SCAN+rVV10 single point with band energies (10 atoms, 50 k-points, bands at 1 k-point): 15 s on 4 vCPUs (Intel Xeon).", "Together these used 57 vCPU-minutes."]}}